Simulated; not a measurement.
{"formula": "CsF", "space_group": "Fm-3m", "property": "relaxed structure and ground state", "method": {"name": "r²SCAN", "program": "ABINIT 10.8.3", "in_general": "The crystal is relaxed with density functional theory in ABINIT, a plane-wave PAW code, using r²SCAN, a meta-GGA functional, with spin. DFT starts from a learned potential's guess (PET-MAD or PET-OMat) where that lies near the starting structure, and from the starting structure too where the guess goes far. A few collinear magnetic orders are tried wherever a moment survives, and the relaxation keeps the starting symmetry unless such an order lowers it. All this is at 0 K, for perfectly ordered crystals, without zero-point energy, spin–orbit coupling, a Hubbard U or long-range dispersion forces. ABINIT's PAW files are the JTH set, which was made with PBE.", "caveats": ["With this program's PAW files, the formation energies of some oxides, nitrides and fluorides lay 0.04 to 0.07 eV per atom from another program's in tests."]}, "structure": {"cell": {"a": 6.029}, "sites": [["Cs", "4a", 0, 0, 0], ["F", "4b", 0.5, 0.5, 0.5]], "relaxed_in": "r²SCAN", "starting_structure": "a measured one from the Crystallography Open Database", "before_relaxation": {"space_group": "Fm-3m", "cell": {"a": 6.008}, "sites": [["Cs", "4a", 0, 0, 0], ["F", "4b", 0.5, 0.5, 0.5]]}}, "values": {"volume_Å3_per_atom": 27.39, "density_g_per_cm3": 4.61, "formation_energy_eV_per_atom": -2.846, "band_gap_eV": 6.09, "least_direct_gap_eV": 6.22, "magnetic_order": "none"}, "measured": ["Measured at an unlisted temperature: a = 6.008 Å (Wyckoff, Crystal Structures, volume 1, 1963; COD 9008621). The relaxed volume is 1.1% larger."], "notes_on_the_results": {"notes": ["Relaxed CsF: space group Fm-3m, 2 atoms in the primitive cell, 27.39 Å³ per atom, 4.61 g/cm³", "Neighbours: Cs has 6 F at 3.01 Å [CsF₆ octahedron]. F has 6 Cs at 3.01 Å.", "Formation energy: −2.846 eV per atom, from bcc Cs (space group Im-3m) and F₂ molecules.", "Magnetism: no moments survive from a start with parallel spins.", "Band gap (r²SCAN): 6.09 eV, indirect, from X to Γ. The least direct gap is 6.22 eV, at X."]}, "run_times": {"this_calculation": ["ABINIT, r²SCAN single point, 2 runs (2 atoms): 34 s (7×7×7 k-mesh) and 42 s (5×5×5 k-mesh, spin-polarised, light settings) on 16 vCPUs (AMD EPYC).", "The learned potential PET-OMat, finite-difference Hessian to precondition DFT's relaxation (2 atoms): 9 s on 4 vCPUs (AMD EPYC).", "ABINIT, r²SCAN relaxation (2 atoms, 5×5×5 k-mesh, 3 steps): 88 s on 16 vCPUs (AMD EPYC).", "ABINIT, r²SCAN single point with band energies (2 atoms, 6×6×6 k-mesh, bands at 52 k-points): 42 s on 16 vCPUs (AMD EPYC).", "Together these used 56 vCPU-minutes."]}}